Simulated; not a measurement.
{"step": "Hf(NH2)Br* → Hf(NH2)* + Br*", "face": "HfN(100)", "about": "Part of a network of reactions for the thermal atomic layer deposition of HfN on itself. The slab was cut from the crystal at rev-vdW-DF2's lattice (a = 4.529 Å), and is 6.9 Å thick, with its lowest 50% of atoms held and Hf and N outermost. In rev-vdW-DF2 it had the lowest surface energy of 6 endings with the film's own formula, of 6 low-index faces that aren't polar, each in its smallest cell. In rev-vdW-DF2's tests of this slab with Cl, CO and an adatom, a finer k-mesh than the energies' moved an energy of adsorption by up to 0.02 eV (1.1%), a wider cell (where the site was the same) by 0.01 eV (0.6%), and more held layers by 0.07 eV (3.0%), where the percentages are of those energies' mean size. Its low work function can bring the program's warning of density in the vacuum, but 7.5 Å more vacuum moved the energies of NH₃, NH₂ and Br by at most 0.001 eV (0.1% of their binding). Vibrations are taken on a rigid slab, so by the reduced mass the stretch of a bond to one of its N, other than H's, can be a quarter or more too low.", "method": "Plane-wave PAW DFT in our DFT code. rev-vdW-DF2 made the structures and vibrations, from starts that learned potentials proposed, and r²SCAN+rVV10, optB88-vdW and RPBE are single points on those structures. optB88-vdW is close kin to rev-vdW-DF2, so their agreement shows little, and RPBE has no dispersion, so it binds large fragments too weakly. A star marks what is adsorbed. Each fragment is alone in its cell on a clean face, where a film that grows is crowded and rough. Energies are electronic, with no zero-point energy unless they say so. The slab is Hf40N40, with its lowest 40 atoms held, in a cell of 1.03 nm² by 22.5 Å, with a dipole correction. Its k-mesh is 2×2 shifted for structures and 3×3 for energies, which are extrapolated from a Gaussian smearing of 0.2 eV. Each energy had a search for lower electronic states. rev-vdW-DF2's also tested for a magnet, and the other methods have spin only where it found one. Wavenumbers are with the slab held still, so by the reduced mass the stretch of a bond to one of its atoms is too low, by up to about half where that atom is much the lighter. Reactants and products are each at their lowest found, and apart, from runs that aren't among those timed here. Atoms count as bonded within 1.22 times the sum of their covalent radii plus 0.1 Å, and hollows of different stacking aren't told apart.", "search": "The learned potential PET-MAD began 18 scans and 40 guesses with the bonds half made, and refined the lowest, which it also tried at 24 other places. Another learned potential climbed from 32 copies of the lowest tops. DFT tried 2 of the lowest paths, and a lower one may exist. Moves between sites and conformers are taken to be faster than the step. One calculator jumped between all these structures, which is the likely cause of any warning on its trajectory's energy.", "known_errors": ["Against 15 barriers of small molecules on Ru, Rh, Ir and NiAl, derived from measurements (three are those of functionals that match molecular beams, one of them RPBE), the mean absolute error was 0.41 eV (46% of the mean size) in rev-vdW-DF2, 0.50 (55%) in r²SCAN+rVV10, 0.35 (39%) in optB88-vdW and 0.16 (18%) in RPBE. On average rev-vdW-DF2 put the 7 from the gas 0.56 eV (77%) too low, the 5 splittings on the surface 0.29 eV (31%) too low and the 3 recombinations 0.28 eV (22%) too high. In rev-vdW-DF2, 29 differences between them of over 0.2 eV (0.87 on average) were 58% off, and 86% had the right sign. So rev-vdW-DF2 missed our pass mark (0.2 eV and 25%, with differences under 50% off and 85% right in sign). RPBE met it. Trends between faces are barely tested. No measured case had a halogen, a precursor or a large ligand, or was on Mo or a silicide.", "In all 26 whole reactions that were checked against tabulated enthalpies (of metal halides, carbonyls and RuO₄), all four methods put the way from the gaseous precursor to the film too far uphill, by a mean 1.6 to 1.9 eV a molecule (47% to 57% of the mean size). Their spread doesn't show this error, and how it's shared among the steps is unknown.", "A random 162 steps were searched again on PET-MAD alone, about three times as hard and from another seed. In rev-vdW-DF2 its top was over 0.1 eV lower (about 14% of a typical barrier) in 24, and that much higher in 11. Only 10 of the lower ones were converged saddles that lead to the products, and those were at most 0.5 eV lower.", "As a test of the program alone, VASP made r²SCAN+rVV10 single points on the same structures for 1099 steps of smaller fragments without spin. Its barriers differed from our DFT code's by a mean 0.004 eV (0.6% of their mean size), and by at most 0.03."], "outcome": "The top is a saddle that was converged on DFT's forces, with a negative curvature along its mode. DFT relaxations from its two sides gave the structures before and after it. Those could stop at 0.05 eV/Å, so either may be a shelf and no true minimum.", "top_above_the_reactants_eV": {"rev-vdW-DF2": 0.96, "r²SCAN+rVV10": 1.0, "optB88-vdW": 0.92, "RPBE": 0.95, "range": "0.08 eV, 8% of their mean size (0.08 eV without RPBE)"}, "reaction_energy_eV": {"rev-vdW-DF2": 0.99, "r²SCAN+rVV10": 0.86, "optB88-vdW": 0.93, "RPBE": 0.82, "range": "0.17 eV, 19% of their mean size (0.13 eV without RPBE)", "signs": "agree"}, "rates": {"about": "By transition-state theory, at kT/h over the highest in free energy of the top and the two sides, with no tunnelling, diffusion or count of equivalent paths. Where two fragments meet, a constant is per site, and is to be multiplied by both coverages. The adsorbate's atoms vibrate harmonically on a rigid slab, with imaginary modes and those under 50 cm⁻¹ raised to that, which understates the entropy of what is loosely bound.", "°C": [200, 300, 400], "forward": {"rev-vdW-DF2_zero_point_change_to_the_top_eV": -0.01, "rev-vdW-DF2_prefactor_over_the_top_at_300_°C_per_s": "2.6e+12", "log10_rate_constant_per_s": {"rev-vdW-DF2": [2.2, 4.0, 5.3], "r²SCAN+rVV10": [1.8, 3.7, 5.0], "optB88-vdW": [2.7, 4.4, 5.6], "RPBE": [2.3, 4.1, 5.4], "range": [0.9, 0.7, 0.6], "range_without_RPBE": [0.9, 0.7, 0.6]}}, "backward": {"rev-vdW-DF2_zero_point_change_to_the_top_eV": 0.0, "rev-vdW-DF2_prefactor_over_the_top_at_300_°C_per_s": "1.0e+12", "log10_rate_constant_per_s": {"rev-vdW-DF2": [12.3, 12.3, 12.2], "r²SCAN+rVV10": [10.5, 10.8, 10.9], "optB88-vdW": [12.1, 12.1, 12.1], "RPBE": [10.6, 10.8, 11.0], "range": [1.8, 1.5, 1.3], "range_without_RPBE": [1.8, 1.5, 1.3]}}}, "in_rev-vdW-DF2": {"apart": {"Hf(NH2)Br*": "Hf to 4 Hf and 1 N; Br to 1 Hf; N to 1 Hf", "Hf(NH2)*": "Hf to 4 Hf and 1 N; N to 1 Hf", "Br*": "Br to 1 Hf"}, "along_the_path": {"before": {"eV_against_the_top_on_the_structures_mesh": -0.94, "parting_Hf1–Br2_Å": 2.62, "bonded": "Hf to 4 Hf and 1 N; Br to 1 Hf; N to 1 Hf"}, "top": {"eV_against_the_top_on_the_structures_mesh": 0.0, "parting_Hf1–Br2_Å": 4.03, "bonded": "Hf to 4 Hf and 1 N; Br to 2 Hf; N to 1 Hf"}, "after": {"eV_against_the_top_on_the_structures_mesh": -0.11, "parting_Hf1–Br2_Å": 4.95, "bonded": "Hf to 4 Hf and 1 N; Br to 1 Hf; N to 1 Hf"}}, "at_the_top": {"bonds_to_the_slab_Å": {"Hf1–N(s)": [2.1], "Hf1–Hf(s)": [3.07, 3.1, 3.12, 3.12], "Br2–Hf(s)": [2.79, 3.3], "N3–Hf(s)": [2.29]}, "own_bonds_Å": {"Hf1–N3": 2.13, "N3–H4": 1.03, "N3–H5": 1.03}, "bader_charge_e": -0.56, "bader_charges_e": {"Hf1": 0.81, "Br2": -0.73, "N3": -1.35, "H4": 0.34, "H5": 0.36}, "work_function_eV": {"clean": 2.87, "with_it": 3.19}, "d_band_centre_of_the_bonded_atoms_when_clean_eV": 1.44, "largest_move_of_a_slab_atom_Å": 0.16, "wavenumbers_cm-1": "37i 60 69 79 130 139 149 329 477 495 595 620 1453 3280 3363", "structure_Å": "Hf1 0.00 0.00 2.05; Br2 -3.99 0.35 2.55; N3 1.92 -0.88 2.28; H4 1.94 -1.81 2.73; H5 2.68 -0.31 2.68; Hf(s) 1.03 2.10 -0.02; Hf(s) 2.09 -0.98 -0.01; Hf(s) -2.07 1.05 -0.04; Hf(s) -1.01 -2.01 -0.04; N(s) 0.02 0.04 -0.04; Hf(s) -5.01 0.05 -0.03"}}, "notes": ["In rev-vdW-DF2 the top lies below the reactants or the products, so the barrier is only the rise to the higher of those."], "run_times": ["a search for a fragment's poses with the learned potential PET-MAD (85 atoms): 452 s on 16 vCPUs (AMD EPYC).", "a search for a step's saddles with the learned potential PET-MAD (85 atoms): 682 s on 16 vCPUs (AMD EPYC).", "rev-vdW-DF2 search for a saddle and its ends in our DFT code, with the learned potential PET-MAD choosing the steps (85 atoms): 1,399 s on 16 vCPUs (Intel Xeon).", "rev-vdW-DF2 relaxation of a slab in our DFT code (80 atoms): 41 s on 16 vCPUs (AMD EPYC).", "rev-vdW-DF2 single point on a slab in our DFT code, with a search for lower electronic states, 3 runs (80 to 85 atoms): 29 to 604 s each on 16 vCPUs (AMD EPYC).", "r²SCAN+rVV10 single point on a slab in our DFT code, with a search for lower electronic states, 2 runs (80 to 85 atoms): 399 to 410 s each on 16 vCPUs (Intel Xeon).", "optB88-vdW single point on a slab in our DFT code, with a search for lower electronic states, 2 runs (80 to 85 atoms): 117 to 164 s each on 16 vCPUs (Intel Xeon).", "RPBE single point on a slab in our DFT code, with a search for lower electronic states, 2 runs (80 to 85 atoms): 51 to 56 s each on 16 vCPUs (AMD EPYC).", "searches for saddles and their ends with a learned potential, and not DFT (85 atoms): 16 s on one shared H100.", "rev-vdW-DF2 force constants of an adsorbate by finite differences in our DFT code (85 atoms): 2,064 s on 16 vCPUs (Intel Xeon)."]}